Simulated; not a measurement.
{"formula": "SrP", "space_group": "P-62m", "property": "Raman spectrum", "method": {"name": "harmonic modes at Γ, from force constants by displacements in r²SCAN+rVV10, and Born charges and Raman tensors by perturbation theory in r²SCAN, with Placzek's formula for a powder's areas at 532 nm and 300 K, off resonance", "program": "The DFT code, with our own scripts for the modes, their symmetries and their areas", "known_error": "In our tests on 40 insulators, half of 110 measured Raman lines were met within 1.4%, and nine in ten within 7%; the line of largest area was the one that is measured strongest in 8 of 10 crystals (whose spectra we took from memory), and no efficiency was set against a measured one."}, "notes": ["Strongest means of largest area. Widths aren't calculated, and a narrow line may stand taller.", "Only a few kinds of bond are examined in naming a mode's motion, so it may also stretch others.", "Polar modes are given at their transverse frequencies, with only the Raman area that is scattered within about 15 cm⁻¹ of those. Their longitudinal and oblique waves scatter at other frequencies, and are left out of the lines, the total and the shares."], "caution": "Some of these results are doubtful; see the notes after them.", "structure": {"cell": {"a": 8.045, "c": 6.025}, "sites": [["Sr", "3f", 0.3049, 0, 0], ["Sr", "3g", 0.6399, 0, 0.5], ["P", "2e", 0, 0, 0.3133], ["P", "4h", "1/3", "2/3", 0.1919]], "relaxed_in": "r²SCAN+rVV10", "starting_structure": "a measured one from the Crystallography Open Database"}, "values": {"lines_allowed_by_symmetry": 15, "strongest_line_cm-1": 371, "strongest_line_percent_of_area": 27, "strongest_line_efficiency_1e-9_per_cm_per_sr": 530, "total_efficiency_1e-9_per_cm_per_sr": 2000, "lines": [{"frequency_cm-1": 109, "symmetry": "E″", "area_percent_of_strongest": 37, "kinetic_energy_and_motion": "Sr 95%"}, {"frequency_cm-1": 110, "symmetry": "A1′", "area_percent_of_strongest": 45, "kinetic_energy_and_motion": "Sr 99%"}, {"frequency_cm-1": 111, "symmetry": "E″", "area_percent_of_strongest": 24, "kinetic_energy_and_motion": "Sr 94%"}, {"frequency_cm-1": 113, "symmetry": "E′", "area_percent_of_strongest": 15, "kinetic_energy_and_motion": "Sr 98%"}, {"frequency_cm-1": 122, "symmetry": "E′", "area_percent_of_strongest": "<1", "kinetic_energy_and_motion": "Sr 88%"}, {"frequency_cm-1": 128, "symmetry": "E′", "area_percent_of_strongest": 5, "kinetic_energy_and_motion": "Sr 92%"}, {"frequency_cm-1": 160, "symmetry": "A1′", "area_percent_of_strongest": 2, "kinetic_energy_and_motion": "Sr 100%"}, {"frequency_cm-1": 173, "symmetry": "E″", "area_percent_of_strongest": 31, "kinetic_energy_and_motion": "P 98%; turns P₂ groups"}, {"frequency_cm-1": 204, "symmetry": "E″", "area_percent_of_strongest": 91, "kinetic_energy_and_motion": "P 96%; turns P₂ groups"}, {"frequency_cm-1": 215, "symmetry": "E′", "area_percent_of_strongest": "<1", "kinetic_energy_and_motion": "P 82%, Sr 18%; shifts P₂ groups"}, {"frequency_cm-1": 215, "symmetry": "E″", "area_percent_of_strongest": "<1", "kinetic_energy_and_motion": "P 96%; turns P₂ groups"}, {"frequency_cm-1": 223, "symmetry": "E′", "area_percent_of_strongest": "<1", "kinetic_energy_and_motion": "P 86%; shifts P₂ groups"}, {"frequency_cm-1": 232, "symmetry": "E′", "area_percent_of_strongest": 1, "kinetic_energy_and_motion": "P 83%, Sr 17%; shifts P₂ groups"}, {"frequency_cm-1": 371, "symmetry": "A1′", "area_percent_of_strongest": 100, "kinetic_energy_and_motion": "P 100%; stretches P–P"}, {"frequency_cm-1": 429, "symmetry": "A1′", "area_percent_of_strongest": 19, "kinetic_energy_and_motion": "P 99%; stretches P–P"}], "optical_modes_by_where_symmetry_allows_them": {"Raman": "4A1′ + 5E″", "infrared": "3A2″", "Raman and infrared": "6E′", "neither Raman nor infrared": "A1″ + 3A2′"}, "mean_electronic_permittivity": 6.67}, "ground_state": {"method": "r²SCAN+rVV10", "program": "dft", "energy_above_hull_meV_per_atom": 0, "magnetic_order": "none"}, "notes_on_the_results": {"notes": ["The line at 204 cm⁻¹ is 91% as strong as the strongest, so a small error could make them change places.", "In the vibration at 371 cm⁻¹, with the largest move of an atom taken as 0.1 Å, the first-order changes of length include 0.00 to +0.20 Å for P–P (2.25 to 2.31 Å long, and changing most at 2.31) and −0.06 to +0.04 Å for Sr–P (3.03 to 3.18 Å long, and changing most at 3.18).", "For the three strongest lines, the sites with at least 15% of the kinetic energy are: P2 (100%) in the A1′ line at 371 cm⁻¹; P2 (83%) in the E″ line at 204 cm⁻¹; Sr2 (68%) and Sr1 (31%) in the A1′ line at 110 cm⁻¹. An element's sites are numbered in the structure's order.", "With a least direct gap of only 1.40 eV in r²SCAN+rVV10, the Raman strengths are rough, and in our test a gap of 1.2 eV gave ZnO the wrong strongest line. They grow fast as a gap narrows, so any error in the gap shows in them, and a laser of 2.33 eV that is near the real gap, or above it, gives other strengths, by resonance.", "A separate calculation of its harmonic spectrum, by frozen waves, found no imaginary mode at its own wavevectors.", "The remaining notes are on the crystal's structure and ground state.", "At its size, the gap in r²SCAN+rVV10 is typically 20 to 40% too narrow, by our tests, and can be under half the real one."]}, "run_times": {"this_property": ["r²SCAN+rVV10 finite-difference Γ-point phonons with their ground state (12 atoms, 80 k-points): 55 s on 16 vCPUs (AMD EPYC).", "r²SCAN DFPT permittivity and Born charges with their ground state (12 atoms, 80 k-points, further k-points of its own for the field's response): 42 s on 16 vCPUs (AMD EPYC).", "r²SCAN DFPT Raman tensors and χ⁽²⁾ with their ground state (12 atoms, 36 k-points, 175-point k-mesh for the density and further k-points of its own for the field's response): 1.9 min on 16 vCPUs (AMD EPYC).", "Together these used 57 vCPU-minutes."]}}